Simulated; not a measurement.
{"material": "LaPt₅ on GaN(10-10)", "family": "contacts to nitride semiconductors", "design": {"semiconductor": "GaN", "face": "(10-10)", "contact": "LaPt5"}, "name": "LaPt₅ on GaN(10-10)", "semiconductor": "GaN", "semiconductor_face": "(10-10)", "contact": "LaPt5", "contact_structure": "relaxed from COD 1523073", "contact_space_group": "P6/mmm", "spin": "none, so any magnetic order is left out", "terminating_element": null, "segregated_element": null, "method": "Periodic cells of alternating semiconductor and contact, each with two interfaces and its own orientation of the contact, which takes the strain. The learned potential PET-MAD chose each cell's endings and arrangement. Our DFT code then relaxed all but the semiconductor's middle in r²SCAN (PAW, 480 eV). A barrier joins r²SCAN's Fermi level to the bulk's HSE06 band edges through the electrostatic potential in that middle, with spin–orbit coupling in the valence edge. It and the interface energy are means of the cell's two interfaces. The interface energy is against the bulk semiconductor and the strained contact, whose strain energy is the learned potential's, at the chemical potentials given, which are in the middle of any range that is left free, and against the pure element for any added atoms. That with no reservoir has each cell at the potentials that favour it least, of those that the two crystals allow. A relaxation has settled once its forces are under 0.12 eV/Å and the next step promises under 0.03 eV, or once they are under 0.35 eV/Å and two steps have gained under 0.03 eV.", "check_against_measurements": {"summary": "This method failed its comparison with measurements on such contacts. Against published electron barriers of 13 contacts on GaN and AlN, it was 1.16 eV off (root mean square), though studies of n-type and p-type layers differ by more than that among themselves. Within one study, the difference between two contacts was 1.00 eV off, which is worse than the 0.42 eV of predicting none. AlGaN₂, BN, most compounds and interface energies are unchecked. That comparison came before the search was made to favour stoichiometric faces, and a rerun of most of its cases was still worse than predicting none. The calculated gaps of GaN and AlN are 3.15 and 5.61 eV, against a measured 3.43 (Liu et al., MRS Proceedings) and 6.02 (Physical Review B 82, 075208, 2010). So these values are this method's, and aren't known to be a real contact's.", "properties": {}}, "notes": ["every interface is clean and at 0 K; the search lets the outer 3 to 4 Å of each crystal mix, which for a reactive metal can take up most or all of the contact, as that may be only 11 Å thick", "the search is short and can miss the lowest arrangement, and the barriers have no image lowering or band bending", "the k-mesh is shifted to leave out the zone's centre, so states at a band's very edge aren't sampled; a negative barrier means that the Fermi level lies in the band, and its size is rough", "VASP supplied the band edges' small steps from the k-mesh to the true extrema, and the spin–orbit shift", "in choosing the cells, any more or less N than a stoichiometric face has was priced at whichever end of the semiconductor's range of chemical potentials favours it least"], "electron_barrier_eV": 1.61, "hole_barrier_eV": 1.55, "hse06_band_gap_eV": 3.15, "interface_energy_J_per_m2": 1.09, "interface_energy_with_no_reservoir_J_per_m2": 1.69, "values_are": "means over the cells", "cells_without_a_result": 0, "barrier_standard_error_eV": 0.19, "barrier_standard_error_is": "from the 0.27 eV by which such a contact's cells usually scatter", "chemical_potentials_against_the_elements_eV": {"Ga": -0.65, "N": -0.65, "La": -2.51, "Pt": -0.5}, "cells": [{"contact_face": "(0001)", "contact_strains_percent": [1.8, -4.3], "area_angstrom2": 49.7, "formula": "Ga48La8N48Pt34", "electron_barrier_eV": 1.62, "hole_barrier_eV": 1.53, "interface_energy_J_per_m2": 1.19, "k_mesh": [6, 4, 1], "largest_force_eV_per_angstrom": 0.083, "relaxation_settled": true, "thickest_mixed_layer_angstrom": 0.0, "contact_atoms": 42, "contact_atoms_over_3.6_angstrom_from_the_semiconductors": 30, "structure_from_the_learned_potential": {"lattice_angstrom": [[0.0, 5.194, 0.0], [-9.565, 0.0, 0.0], [-0.004, -2.579, 37.939]], "species": ["Pt", "Pt", "Pt", "Pt", "Pt", "Pt", "La", "La", "Pt", "Pt", "Pt", "Pt", "Ga", "N", "N", "Ga", "Ga", "N", "N", "Ga", "Ga", "Ga", "N", "N", "Ga", "N", "N", "N", "Ga", "Ga", "N", "N", "Ga", "Ga", "Ga", "N", "Ga", "N", "Ga", "N", "Ga", "N", "Ga", "N", "Ga", "N", "Ga", "N", "Ga", "N", "Ga", "N", "Ga", "N", "Ga", "N", "Ga", "N", "Ga", "N", "Ga", "N", "Ga", "N", "Ga", "N", "Ga", "N", "Ga", "N", "Ga", "N", "Ga", "N", "Ga", "N", "Ga", "N", "Ga", "N", "Ga", "N", "Ga", "N", "N", "Ga", "Ga", "Ga", "N", "N", "Ga", "Ga", "N", "N", "N", "Ga", "N", "N", "Ga", "Ga", "Ga", "N", "N", "Ga", "Ga", "N", "N", "Ga", "Pt", "Pt", "Pt", "Pt", "La", "La", "Pt", "Pt", "Pt", "Pt", "Pt", "Pt", "La", "La", "Pt", "Pt", "Pt", "Pt", "Pt", "Pt", "Pt", "Pt", "Pt", "Pt", "La", "La", "Pt", "Pt", "Pt", "Pt"], "cartesian_positions_angstrom": [[-5.564, 1.747, -14.516], [-0.802, 1.747, -14.516], [-0.787, 4.336, -14.508], [-5.582, 4.335, -14.508], [-3.184, 3.053, -14.504], [-7.966, 0.439, -14.473], [-3.188, 0.483, -12.788], [-7.97, 2.996, -12.473], [-0.135, 0.438, -12.208], [-6.238, 0.439, -12.209], [-1.512, 3.012, -12.169], [-4.867, 3.01, -12.166], [-7.971, 5.222, -10.139], [-4.808, 3.248, -10.09], [-1.57, 3.247, -10.091], [-1.459, 5.186, -10.07], [-4.92, 5.188, -10.072], [-7.971, 3.272, -10.082], [-3.19, 0.628, -9.351], [-3.188, 2.592, -9.281], [-9.529, 2.616, -9.193], [-6.414, 2.616, -9.192], [-9.519, 0.678, -9.102], [-6.424, 0.678, -9.101], [-3.189, 5.18, -7.415], [-3.189, 3.221, -7.41], [-0.001, 3.24, -7.332], [-6.377, 3.24, -7.332], [-9.55, 5.187, -7.298], [-6.393, 5.187, -7.298], [-1.617, 0.637, -6.457], [-4.761, 0.637, -6.457], [-1.604, 2.598, -6.452], [-4.773, 2.598, -6.452], [-7.971, 2.599, -6.422], [-7.972, 0.646, -6.391], [-4.775, 0.0, -4.605], [-4.779, 3.235, -4.607], [-1.601, 0.0, -4.606], [-1.598, 3.235, -4.607], [-7.971, -0.004, -4.572], [-7.971, 3.24, -4.586], [-6.377, 2.599, -3.682], [-6.377, 0.642, -3.682], [-3.188, 2.599, -3.682], [-3.188, 0.642, -3.682], [0.0, 2.599, -3.682], [0.0, 0.642, -3.682], [-3.188, 0.002, -1.841], [-3.188, 3.239, -1.841], [0.0, 0.002, -1.841], [0.0, 3.239, -1.841], [-6.377, 0.002, -1.841], [-6.377, 3.239, -1.841], [-4.783, 2.599, -0.92], [-4.783, 0.642, -0.92], [-1.594, 2.599, -0.92], [-1.594, 0.642, -0.92], [-7.971, 2.599, -0.92], [-7.971, 0.642, -0.92], [-1.594, 0.002, 0.92], [-1.594, 3.239, 0.92], [-7.971, 0.002, 0.92], [-7.971, 3.239, 0.92], [-4.783, 0.002, 0.92], [-4.783, 3.239, 0.92], [-3.188, 2.599, 1.841], [-3.188, 0.642, 1.841], [0.0, 2.599, 1.841], [0.0, 0.642, 1.841], [-6.377, 2.599, 1.841], [-6.377, 0.642, 1.841], [0.0, 0.002, 3.682], [0.0, 3.239, 3.682], [-6.377, 0.002, 3.682], [-6.377, 3.239, 3.682], [-3.188, 0.002, 3.682], [-3.188, 3.239, 3.682], [-1.601, 2.6, 4.606], [-1.599, 0.64, 4.607], [-7.971, 2.595, 4.572], [-7.972, 0.645, 4.585], [-4.775, 2.6, 4.606], [-4.779, 0.64, 4.606], [-7.971, 3.25, 6.39], [-7.971, 5.203, 6.422], [-4.772, 5.202, 6.452], [-1.604, 5.202, 6.452], [-4.759, 3.242, 6.456], [-1.616, 3.242, 6.457], [-6.391, 2.6, 7.297], [-9.549, 2.599, 7.299], [-6.376, 0.653, 7.33], [-0.002, 0.653, 7.331], [-3.189, 0.633, 7.411], [-3.188, 2.593, 7.416], [-6.421, 3.29, 9.098], [-9.517, 3.289, 9.102], [-6.412, 5.227, 9.19], [-9.528, 5.226, 9.192], [-3.188, 5.202, 9.282], [-3.187, 3.238, 9.354], [-7.971, 0.692, 10.075], [-4.92, 2.604, 10.071], [-1.454, 2.603, 10.072], [-4.808, 0.664, 10.091], [-1.568, 0.664, 10.091], [-7.967, 2.642, 10.137], [-4.863, 0.433, 12.167], [-1.517, 0.439, 12.169], [-0.13, 3.052, 12.208], [-6.245, 3.055, 12.208], [-7.971, 0.415, 12.465], [-3.19, 3.103, 12.779], [-7.967, 3.054, 14.477], [-3.184, 0.477, 14.501], [-5.582, 1.755, 14.505], [-0.786, 1.756, 14.505], [-0.806, 4.36, 14.513], [-5.564, 4.361, 14.514], [-3.189, 3.076, 16.846], [-7.971, 0.466, 16.764], [-4.772, 0.481, 16.742], [-9.55, 3.062, 16.734], [-1.598, 0.482, 16.741], [-6.385, 3.062, 16.734], [-5.579, 4.362, 18.968], [-0.782, 1.764, 18.968], [-0.792, 4.362, 18.969], [-5.59, 1.763, 18.968], [-3.185, 0.467, 18.968], [-7.968, 3.07, 18.969], [-3.19, 3.077, 21.08], [-7.973, 0.465, 21.164], [-4.773, 0.482, 21.196], [-9.55, 3.061, 21.204], [-1.6, 0.483, 21.196], [-6.388, 3.062, 21.203]]}, "structure_relaxed_in_r2scan": {"lattice_angstrom": [[0.0, 5.194, 0.0], [-9.565, 0.0, 0.0], [0.0, -2.592, 37.93]], "species": ["Pt", "Pt", "Pt", "Pt", "Pt", "Pt", "La", "La", "Pt", "Pt", "Pt", "Pt", "Ga", "N", "N", "Ga", "Ga", "N", "N", "Ga", "Ga", "Ga", "N", "N", "Ga", "N", "N", "N", "Ga", "Ga", "N", "N", "Ga", "Ga", "Ga", "N", "Ga", "N", "Ga", "N", "Ga", "N", "Ga", "N", "Ga", "N", "Ga", "N", "Ga", "N", "Ga", "N", "Ga", "N", "Ga", "N", "Ga", "N", "Ga", "N", "Ga", "N", "Ga", "N", "Ga", "N", "Ga", "N", "Ga", "N", "Ga", "N", "Ga", "N", "Ga", "N", "Ga", "N", "Ga", "N", "Ga", "N", "Ga", "N", "N", "Ga", "Ga", "Ga", "N", "N", "Ga", "Ga", "N", "N", "N", "Ga", "N", "N", "Ga", "Ga", "Ga", "N", "N", "Ga", "Ga", "N", "N", "Ga", "Pt", "Pt", "Pt", "Pt", "La", "La", "Pt", "Pt", "Pt", "Pt", "Pt", "Pt", "La", "La", "Pt", "Pt", "Pt", "Pt", "Pt", "Pt", "Pt", "Pt", "Pt", "Pt", "La", "La", "Pt", "Pt", "Pt", "Pt"], "cartesian_positions_angstrom": [[-5.567, 1.768, -14.517], [-0.806, 1.769, -14.517], [-0.805, 4.361, -14.506], [-5.568, 4.36, -14.507], [-3.186, 3.075, -14.518], [-7.969, 0.464, -14.509], [-3.187, 0.515, -12.798], [-7.97, 3.031, -12.474], [-0.076, 0.459, -12.219], [-6.297, 0.459, -12.221], [-1.497, 3.022, -12.143], [-4.879, 3.022, -12.142], [-7.971, 5.227, -10.139], [-4.811, 3.248, -10.065], [-1.565, 3.248, -10.065], [-1.441, 5.179, -10.096], [-4.935, 5.179, -10.096], [-7.971, 3.271, -10.071], [-3.188, 0.626, -9.38], [-3.188, 2.59, -9.28], [-9.528, 2.611, -9.183], [-6.413, 2.611, -9.183], [-9.517, 0.673, -9.088], [-6.425, 0.673, -9.089], [-3.188, 5.177, -7.431], [-3.188, 3.222, -7.406], [0.001, 3.238, -7.322], [-6.378, 3.238, -7.322], [-9.55, 5.182, -7.296], [-6.392, 5.182, -7.296], [-1.622, 0.635, -6.459], [-4.755, 0.635, -6.459], [-1.604, 2.594, -6.453], [-4.773, 2.594, -6.453], [-7.971, 2.595, -6.418], [-7.971, 0.645, -6.384], [-4.774, -0.001, -4.608], [-4.778, 3.235, -4.605], [-1.603, -0.001, -4.608], [-1.598, 3.235, -4.605], [-7.971, -0.005, -4.571], [-7.971, 3.24, -4.58], [-6.377, 2.599, -3.682], [-6.377, 0.642, -3.682], [-3.188, 2.599, -3.682], [-3.188, 0.642, -3.682], [0.0, 2.599, -3.682], [0.0, 0.642, -3.682], [-3.188, 0.002, -1.841], [-3.188, 3.239, -1.841], [0.0, 0.002, -1.841], [0.0, 3.239, -1.841], [-6.377, 0.002, -1.841], [-6.377, 3.239, -1.841], [-4.783, 2.599, -0.92], [-4.783, 0.642, -0.92], [-1.594, 2.599, -0.92], [-1.594, 0.642, -0.92], [-7.971, 2.599, -0.92], [-7.971, 0.642, -0.92], [-1.594, 0.002, 0.92], [-1.594, 3.239, 0.92], [-7.971, 0.002, 0.92], [-7.971, 3.239, 0.92], [-4.783, 0.002, 0.92], [-4.783, 3.239, 0.92], [-3.188, 2.599, 1.841], [-3.188, 0.642, 1.841], [0.0, 2.599, 1.841], [0.0, 0.642, 1.841], [-6.377, 2.599, 1.841], [-6.377, 0.642, 1.841], [0.0, 0.002, 3.682], [0.0, 3.239, 3.682], [-6.377, 0.002, 3.682], [-6.377, 3.239, 3.682], [-3.188, 0.002, 3.682], [-3.188, 3.239, 3.682], [-1.603, 2.597, 4.608], [-1.598, 0.64, 4.604], [-7.971, 2.593, 4.571], [-7.971, 0.644, 4.579], [-4.774, 2.597, 4.608], [-4.778, 0.64, 4.604], [-7.971, 3.246, 6.384], [-7.971, 5.196, 6.418], [-4.772, 5.196, 6.453], [-1.604, 5.196, 6.454], [-4.755, 3.236, 6.459], [-1.621, 3.236, 6.459], [-6.392, 2.591, 7.296], [-9.55, 2.591, 7.296], [-6.377, 0.648, 7.321], [0.001, 0.648, 7.322], [-3.188, 0.631, 7.406], [-3.188, 2.586, 7.432], [-6.424, 3.278, 9.088], [-9.516, 3.278, 9.088], [-6.413, 5.216, 9.183], [-9.528, 5.216, 9.183], [-3.188, 5.196, 9.281], [-3.188, 3.232, 9.381], [-7.97, 0.684, 10.07], [-4.936, 2.592, 10.098], [-1.44, 2.592, 10.097], [-4.811, 0.661, 10.065], [-1.565, 0.661, 10.065], [-7.97, 2.64, 10.138], [-4.879, 0.436, 12.142], [-1.496, 0.436, 12.142], [-0.075, 3.066, 12.22], [-6.3, 3.066, 12.221], [-7.97, 0.445, 12.473], [-3.188, 3.124, 12.797], [-7.97, 3.072, 14.511], [-3.187, 0.489, 14.518], [-5.569, 1.773, 14.508], [-0.805, 1.772, 14.508], [-0.808, 4.375, 14.518], [-5.567, 4.375, 14.517], [-3.187, 3.088, 16.843], [-7.97, 0.466, 16.777], [-4.807, 0.495, 16.743], [-9.561, 3.06, 16.746], [-1.566, 0.495, 16.743], [-6.379, 3.06, 16.746], [-5.554, 4.362, 18.966], [-0.804, 1.777, 18.966], [-0.82, 4.363, 18.966], [-5.57, 1.777, 18.965], [-3.187, 0.472, 18.966], [-7.97, 3.097, 18.965], [-3.187, 3.087, 21.085], [-7.97, 0.464, 21.15], [-4.807, 0.493, 21.188], [-9.56, 3.058, 21.185], [-1.566, 0.494, 21.188], [-6.38, 3.058, 21.185]]}}, {"contact_face": "(10-10)", "contact_strains_percent": [-3.2, -4.3], "area_angstrom2": 66.2, "formula": "Ga64La12N64Pt48", "electron_barrier_eV": 1.59, "hole_barrier_eV": 1.56, "interface_energy_J_per_m2": 0.98, "k_mesh": [6, 2, 1], "largest_force_eV_per_angstrom": 0.063, "relaxation_settled": true, "thickest_mixed_layer_angstrom": 0.0, "contact_atoms": 60, "contact_atoms_over_3.6_angstrom_from_the_semiconductors": 48, "structure_from_the_learned_potential": {"lattice_angstrom": [[0.0, 5.194, 0.0], [-12.754, 0.0, 0.0], [-2.02, 0.001, 39.557]], "species": ["Pt", "Pt", "Pt", "Pt", "Pt", "Pt", "Pt", "Pt", "Pt", "Pt", "Pt", "La", "La", "Pt", "La", "Ga", "Ga", "N", "N", "Ga", "Ga", "N", "N", "Ga", "N", "N", "Ga", "Ga", "N", "N", "Ga", "Ga", "Ga", "Ga", "N", "N", "N", "Ga", "N", "N", "N", "Ga", "Ga", "N", "N", "Ga", "Ga", "Ga", "N", "Ga", "N", "Ga", "N", "Ga", "N", "Ga", "N", "Ga", "N", "Ga", "N", "Ga", "N", "Ga", "N", "Ga", "N", "Ga", "N", "Ga", "N", "Ga", "N", "Ga", "N", "Ga", "N", "Ga", "N", "Ga", "N", "Ga", "N", "Ga", "N", "Ga", "N", "Ga", "N", "Ga", "N", "Ga", "N", "Ga", "N", "Ga", "N", "Ga", "N", "Ga", "N", "Ga", "N", "Ga", "N", "Ga", "N", "Ga", "N", "Ga", "N", "Ga", "Ga", "N", "Ga", "N", "Ga", "N", "N", "N", "N", "Ga", "N", "N", "Ga", "Ga", "Ga", "Ga", "N", "Ga", "N", "Ga", "N", "N", "Ga", "N", "N", "Ga", "Ga", "N", "N", "Ga", "Ga", "La", "Pt", "La", "La", "Pt", "Pt", "Pt", "Pt", "Pt", "Pt", "Pt", "Pt", "Pt", "Pt", "Pt", "Pt", "Pt", "Pt", "La", "La", "La", "Pt", "Pt", "Pt", "Pt", "Pt", "Pt", "Pt", "Pt", "Pt", "Pt", "Pt", "Pt", "Pt", "Pt", "Pt", "La", "La", "La", "Pt", "Pt", "Pt", "Pt", "Pt", "Pt"], "cartesian_positions_angstrom": [[-1.037, 1.531, -14.964], [-5.301, 1.541, -14.952], [-5.287, 4.161, -14.866], [-9.545, 1.555, -14.858], [-1.051, 4.15, -14.854], [-9.545, 4.154, -14.796], [-11.659, 0.266, -13.972], [-7.433, 0.267, -13.96], [-3.168, 0.298, -13.933], [-5.292, 0.376, -12.448], [-1.044, 0.382, -12.445], [-11.753, 2.867, -12.404], [-7.331, 2.866, -12.394], [-9.552, 0.345, -12.284], [-3.172, 2.908, -12.18], [-11.08, 5.209, -10.164], [-8.055, 5.209, -10.163], [-4.739, 3.187, -10.159], [-1.641, 3.19, -10.154], [-1.57, 5.163, -10.112], [-4.806, 5.161, -10.111], [-7.946, 3.254, -10.117], [-11.184, 3.254, -10.116], [-9.565, 2.628, -9.237], [-6.422, 0.641, -9.222], [-12.711, 0.642, -9.22], [-0.03, 2.602, -9.215], [-6.346, 2.601, -9.211], [-3.19, 0.618, -9.196], [-9.567, 0.686, -9.125], [-3.19, 2.572, -9.125], [-6.397, 5.191, -7.368], [-12.735, 5.191, -7.368], [-3.188, 5.182, -7.347], [-9.566, 3.246, -7.358], [-0.008, 3.233, -7.358], [-6.37, 3.233, -7.357], [-9.566, 5.196, -7.322], [-3.189, 3.228, -7.314], [-1.586, 0.634, -6.445], [-4.792, 0.634, -6.445], [-7.974, 2.601, -6.447], [-11.157, 2.601, -6.448], [-7.967, 0.645, -6.422], [-11.165, 0.645, -6.422], [-1.582, 2.591, -6.425], [-4.794, 2.59, -6.424], [-4.785, 0.0, -4.599], [-4.784, 3.239, -4.591], [-1.591, 0.0, -4.599], [-1.594, 3.239, -4.592], [-11.161, -0.0, -4.592], [-11.161, 3.238, -4.599], [-7.969, -0.001, -4.592], [-7.97, 3.238, -4.599], [-6.377, 2.599, -3.682], [-6.377, 0.642, -3.682], [-3.188, 2.599, -3.682], [-3.188, 0.642, -3.682], [0.0, 2.599, -3.682], [0.0, 0.642, -3.682], [-9.565, 2.599, -3.682], [-9.565, 0.642, -3.682], [-3.188, 0.002, -1.841], [-3.188, 3.239, -1.841], [0.0, 0.002, -1.841], [0.0, 3.239, -1.841], [-9.565, 0.002, -1.841], [-9.565, 3.239, -1.841], [-6.377, 0.002, -1.841], [-6.377, 3.239, -1.841], [-4.783, 2.599, -0.92], [-4.783, 0.642, -0.92], [-1.594, 2.599, -0.92], [-1.594, 0.642, -0.92], [-11.16, 2.599, -0.92], [-11.16, 0.642, -0.92], [-7.971, 2.599, -0.92], [-7.971, 0.642, -0.92], [-1.594, 0.002, 0.92], [-1.594, 3.239, 0.92], [-11.16, 0.002, 0.92], [-11.16, 3.239, 0.92], [-7.971, 0.002, 0.92], [-7.971, 3.239, 0.92], [-4.783, 0.002, 0.92], [-4.783, 3.239, 0.92], [-3.188, 2.599, 1.841], [-3.188, 0.642, 1.841], [0.0, 2.599, 1.841], [0.0, 0.642, 1.841], [-9.565, 2.599, 1.841], [-9.565, 0.642, 1.841], [-6.377, 2.599, 1.841], [-6.377, 0.642, 1.841], [0.0, 0.002, 3.682], [0.0, 3.239, 3.682], [-9.565, 0.002, 3.682], [-9.565, 3.239, 3.682], [-6.377, 0.002, 3.682], [-6.377, 3.239, 3.682], [-3.188, 0.002, 3.682], [-3.188, 3.239, 3.682], [-1.592, 2.599, 4.592], [-1.594, 0.644, 4.597], [-11.161, 2.6, 4.599], [-11.161, 0.645, 4.589], [-7.968, 2.6, 4.6], [-7.971, 0.644, 4.593], [-4.784, 2.599, 4.593], [-4.784, 0.644, 4.599], [-11.168, 5.195, 6.421], [-7.958, 5.196, 6.43], [-4.786, 3.25, 6.421], [-1.599, 5.205, 6.445], [-1.589, 3.249, 6.423], [-4.781, 5.206, 6.449], [-7.962, 3.239, 6.445], [-11.165, 3.238, 6.445], [-9.568, 0.641, 7.316], [-12.746, 0.646, 7.35], [-3.189, 2.609, 7.324], [-3.187, 0.658, 7.356], [-6.384, 0.647, 7.361], [-9.561, 2.596, 7.35], [-0.016, 2.604, 7.367], [-6.356, 2.605, 7.37], [-9.577, 5.185, 9.128], [-3.191, 3.297, 9.127], [-12.721, 5.21, 9.197], [-9.561, 3.231, 9.2], [-6.403, 5.217, 9.223], [-6.33, 3.258, 9.219], [-0.038, 3.251, 9.221], [-3.182, 5.239, 9.235], [-4.8, 0.676, 10.113], [-1.563, 0.671, 10.114], [-11.178, 2.575, 10.113], [-7.939, 2.589, 10.122], [-8.021, 0.616, 10.141], [-11.126, 0.6, 10.171], [-1.672, 2.627, 10.156], [-4.701, 2.627, 10.173], [-9.446, 0.308, 12.185], [-3.089, 2.974, 12.291], [-0.806, 0.268, 12.354], [-5.213, 0.253, 12.428], [-7.306, 2.981, 12.443], [-11.556, 2.959, 12.468], [-9.431, 2.891, 13.939], [-0.955, 2.863, 13.945], [-5.177, 2.85, 13.999], [-3.056, 1.51, 14.752], [-7.322, 1.544, 14.854], [-11.559, 1.582, 14.9], [-11.571, 4.155, 14.939], [-3.06, 4.104, 14.923], [-7.305, 4.124, 14.97], [-5.178, 0.285, 15.724], [-9.439, 0.272, 15.695], [-0.942, 0.282, 15.706], [-5.185, 2.877, 17.317], [-9.44, 2.872, 17.317], [-0.936, 2.876, 17.309], [-3.058, 0.294, 17.324], [-7.32, 0.295, 17.342], [-11.564, 0.282, 17.345], [-5.186, 0.282, 18.932], [-9.44, 0.28, 18.944], [-0.936, 0.282, 18.934], [-3.061, 4.165, 19.758], [-7.314, 4.162, 19.76], [-11.567, 4.158, 19.766], [-3.06, 1.568, 19.795], [-7.314, 1.565, 19.804], [-11.566, 1.562, 19.812], [-5.186, 2.879, 20.62], [-9.44, 2.881, 20.632], [-0.936, 2.88, 20.631], [-5.188, 0.279, 22.237], [-9.443, 0.283, 22.246], [-0.934, 0.282, 22.243], [-3.068, 2.895, 22.22], [-7.31, 2.893, 22.221], [-11.566, 2.884, 22.243], [-5.188, 2.87, 23.868], [-9.445, 2.883, 23.849], [-0.93, 2.882, 23.847]]}, "structure_relaxed_in_r2scan": {"lattice_angstrom": [[0.0, 5.194, 0.0], [-12.754, 0.0, 0.0], [-2.017, -0.023, 39.586]], "species": ["Pt", "Pt", "Pt", "Pt", "Pt", "Pt", "Pt", "Pt", "Pt", "Pt", "Pt", "La", "La", "Pt", "La", "Ga", "Ga", "N", "N", "Ga", "Ga", "N", "N", "Ga", "N", "N", "Ga", "Ga", "N", "N", "Ga", "Ga", "Ga", "Ga", "N", "N", "N", "Ga", "N", "N", "N", "Ga", "Ga", "N", "N", "Ga", "Ga", "Ga", "N", "Ga", "N", "Ga", "N", "Ga", "N", "Ga", "N", "Ga", "N", "Ga", "N", "Ga", "N", "Ga", "N", "Ga", "N", "Ga", "N", "Ga", "N", "Ga", "N", "Ga", "N", "Ga", "N", "Ga", "N", "Ga", "N", "Ga", "N", "Ga", "N", "Ga", "N", "Ga", "N", "Ga", "N", "Ga", "N", "Ga", "N", "Ga", "N", "Ga", "N", "Ga", "N", "Ga", "N", "Ga", "N", "Ga", "N", "Ga", "N", "Ga", "N", "Ga", "Ga", "N", "Ga", "N", "Ga", "N", "N", "N", "N", "Ga", "N", "N", "Ga", "Ga", "Ga", "Ga", "N", "Ga", "N", "Ga", "N", "N", "Ga", "N", "N", "Ga", "Ga", "N", "N", "Ga", "Ga", "La", "Pt", "La", "La", "Pt", "Pt", "Pt", "Pt", "Pt", "Pt", "Pt", "Pt", "Pt", "Pt", "Pt", "Pt", "Pt", "Pt", "La", "La", "La", "Pt", "Pt", "Pt", "Pt", "Pt", "Pt", "Pt", "Pt", "Pt", "Pt", "Pt", "Pt", "Pt", "Pt", "Pt", "La", "La", "La", "Pt", "Pt", "Pt", "Pt", "Pt", "Pt"], "cartesian_positions_angstrom": [[-1.042, 1.522, -15.013], [-5.306, 1.53, -15.003], [-5.289, 4.162, -14.857], [-9.55, 1.537, -14.94], [-1.058, 4.154, -14.85], [-9.551, 4.152, -14.811], [-11.657, 0.283, -13.943], [-7.446, 0.284, -13.935], [-3.173, 0.321, -13.9], [-5.29, 0.404, -12.459], [-1.056, 0.41, -12.457], [-11.709, 2.878, -12.419], [-7.385, 2.88, -12.41], [-9.555, 0.375, -12.275], [-3.174, 2.919, -12.161], [-11.06, 5.212, -10.144], [-8.068, 5.212, -10.145], [-4.735, 3.198, -10.152], [-1.642, 3.201, -10.148], [-1.563, 5.163, -10.109], [-4.809, 5.159, -10.105], [-7.948, 3.254, -10.121], [-11.179, 3.255, -10.122], [-9.564, 2.626, -9.227], [-6.422, 0.645, -9.226], [-12.705, 0.646, -9.224], [-0.03, 2.604, -9.22], [-6.344, 2.603, -9.217], [-3.187, 0.624, -9.202], [-9.564, 0.684, -9.095], [-3.188, 2.575, -9.12], [-6.394, 5.188, -7.368], [-12.735, 5.188, -7.368], [-3.188, 5.184, -7.347], [-9.565, 3.244, -7.353], [-0.005, 3.235, -7.364], [-6.37, 3.235, -7.363], [-9.565, 5.19, -7.302], [-3.188, 3.234, -7.315], [-1.585, 0.637, -6.451], [-4.791, 0.637, -6.451], [-7.972, 2.598, -6.446], [-11.158, 2.598, -6.446], [-7.961, 0.643, -6.42], [-11.168, 0.644, -6.42], [-1.581, 2.592, -6.427], [-4.795, 2.592, -6.426], [-4.785, 0.0, -4.601], [-4.784, 3.238, -4.594], [-1.591, 0.0, -4.601], [-1.593, 3.238, -4.595], [-11.162, -0.002, -4.59], [-11.161, 3.238, -4.601], [-7.968, -0.002, -4.59], [-7.97, 3.238, -4.601], [-6.377, 2.599, -3.682], [-6.377, 0.642, -3.682], [-3.188, 2.599, -3.682], [-3.188, 0.642, -3.682], [0.0, 2.599, -3.682], [0.0, 0.642, -3.682], [-9.565, 2.599, -3.682], [-9.565, 0.642, -3.682], [-3.188, 0.002, -1.841], [-3.188, 3.239, -1.841], [0.0, 0.002, -1.841], [0.0, 3.239, -1.841], [-9.565, 0.002, -1.841], [-9.565, 3.239, -1.841], [-6.377, 0.002, -1.841], [-6.377, 3.239, -1.841], [-4.783, 2.599, -0.92], [-4.783, 0.642, -0.92], [-1.594, 2.599, -0.92], [-1.594, 0.642, -0.92], [-11.16, 2.599, -0.92], [-11.16, 0.642, -0.92], [-7.971, 2.599, -0.92], [-7.971, 0.642, -0.92], [-1.594, 0.002, 0.92], [-1.594, 3.239, 0.92], [-11.16, 0.002, 0.92], [-11.16, 3.239, 0.92], [-7.971, 0.002, 0.92], [-7.971, 3.239, 0.92], [-4.783, 0.002, 0.92], [-4.783, 3.239, 0.92], [-3.188, 2.599, 1.841], [-3.188, 0.642, 1.841], [0.0, 2.599, 1.841], [0.0, 0.642, 1.841], [-9.565, 2.599, 1.841], [-9.565, 0.642, 1.841], [-6.377, 2.599, 1.841], [-6.377, 0.642, 1.841], [0.0, 0.002, 3.682], [0.0, 3.239, 3.682], [-9.565, 0.002, 3.682], [-9.565, 3.239, 3.682], [-6.377, 0.002, 3.682], [-6.377, 3.239, 3.682], [-3.188, 0.002, 3.682], [-3.188, 3.239, 3.682], [-1.592, 2.596, 4.589], [-1.593, 0.642, 4.599], [-11.162, 2.598, 4.6], [-11.16, 0.643, 4.592], [-7.968, 2.598, 4.601], [-7.97, 0.642, 4.596], [-4.786, 2.596, 4.589], [-4.784, 0.641, 4.601], [-11.169, 5.191, 6.422], [-7.956, 5.193, 6.43], [-4.79, 3.243, 6.418], [-1.596, 5.196, 6.443], [-1.584, 3.242, 6.419], [-4.782, 5.197, 6.447], [-7.96, 3.237, 6.45], [-11.165, 3.236, 6.45], [-9.567, 0.64, 7.315], [-12.746, 0.641, 7.356], [-3.189, 2.596, 7.301], [-3.186, 0.651, 7.352], [-6.381, 0.642, 7.366], [-9.561, 2.59, 7.347], [-0.016, 2.594, 7.365], [-6.356, 2.595, 7.368], [-9.573, 5.175, 9.12], [-3.188, 3.284, 9.094], [-12.717, 5.2, 9.201], [-9.558, 3.224, 9.202], [-6.402, 5.208, 9.225], [-6.323, 3.25, 9.222], [-0.039, 3.242, 9.223], [-3.182, 5.226, 9.224], [-4.794, 0.664, 10.12], [-1.564, 0.656, 10.116], [-11.179, 2.56, 10.102], [-7.932, 2.574, 10.11], [-8.021, 0.611, 10.138], [-11.119, 0.598, 10.16], [-1.688, 2.614, 10.134], [-4.682, 2.62, 10.15], [-9.466, 0.312, 12.162], [-3.105, 2.967, 12.273], [-0.865, 0.275, 12.368], [-5.209, 0.271, 12.436], [-7.322, 2.994, 12.443], [-11.555, 2.984, 12.469], [-9.436, 2.905, 13.901], [-0.97, 2.874, 13.899], [-5.181, 2.871, 13.97], [-3.063, 1.514, 14.766], [-7.328, 1.543, 14.847], [-11.564, 1.565, 14.868], [-11.58, 4.124, 14.99], [-3.06, 4.093, 14.964], [-7.315, 4.107, 15.01], [-5.183, 0.289, 15.701], [-9.445, 0.281, 15.695], [-0.95, 0.296, 15.695], [-5.188, 2.883, 17.334], [-9.445, 2.882, 17.338], [-0.941, 2.886, 17.329], [-3.066, 0.327, 17.332], [-7.316, 0.328, 17.348], [-11.571, 0.317, 17.346], [-5.188, 0.288, 18.939], [-9.444, 0.288, 18.936], [-0.942, 0.289, 18.932], [-3.062, 4.175, 19.768], [-7.317, 4.17, 19.763], [-11.571, 4.171, 19.77], [-3.063, 1.578, 19.809], [-7.316, 1.573, 19.817], [-11.57, 1.575, 19.811], [-5.19, 2.887, 20.644], [-9.445, 2.885, 20.642], [-0.938, 2.884, 20.644], [-5.189, 0.279, 22.241], [-9.445, 0.285, 22.248], [-0.939, 0.283, 22.246], [-3.065, 2.919, 22.234], [-7.318, 2.918, 22.234], [-11.567, 2.905, 22.246], [-5.191, 2.866, 23.885], [-9.449, 2.882, 23.882], [-0.932, 2.88, 23.878]]}}], "notes_on_the_results": {"notes": ["the search could add or remove atoms at the chemical potentials given, as if from a reservoir, and the interface energy includes what that gained; had the two crystals been their only source, with pure elements left over, the same cells would give 1.69 J/m², or less if those elements reacted in turn"]}, "run_times": ["structure search with the learned potential PET-MAD, 3 runs (138 to 188 atoms): 792 to 1,916 s each on 16 vCPUs (AMD EPYC).", "r²SCAN relaxation in our DFT code, 2 runs (138 to 188 atoms): 139 to 609 s each on 16 vCPUs (AMD EPYC).", "r²SCAN single point in our DFT code (138 atoms): 1,071 s on 16 vCPUs (AMD EPYC).", "r²SCAN single point in our DFT code (188 atoms): 340 s on 16 vCPUs (AMD EPYC)."]}